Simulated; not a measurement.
{"what": "Modifying a surface, as before an etch: added O, on bare Ru(10-10)", "coverage": "24 O atoms in the cell, which is 26.2 per nm², or 3 for each (1×1) cell of the unreconstructed face", "series": "The coverage changes, through 1, 2, 4, 6, 8, 12, 16 and 24 in the cell.", "method": "Plane-wave PAW DFT in our DFT code, with a smooth cutoff centred on 570 eV, a shifted 3×4 mesh, a dipole correction, and Gaussian smearing of 0.2 eV, extrapolated to zero. Slabs and gases were relaxed in r²SCAN+rVV10. RPBE and rev-vdW-DF2 are single points on the r²SCAN+rVV10 structures and lattice, and of those only rev-vdW-DF2 has dispersion. The cell keeps the untreated lattice, so a modified layer can be strained. Energies have no zero-point, thermal or spin–orbit terms, and none is a barrier. Each slab's energy had a search for lower electronic states, spin-polarised ones included. Each gas is the lowest of a few shapes, in each functional's own lowest spin, which needn't be the measured ground state.", "starting_surface": "Ru₆₄, over 91.7 Å². The slab was cut from the bulk crystal, with 8 atomic layers. The lowest 2 are held at the bulk's places.", "search": "Basin hopping with short anneals, on the learned potentials PET-MAD-XS and PET-MAD-S (1.6), which have no spin, tried 20,094 structures, with the added atoms on the surface, in its bonds and beneath it. From the lowest, 200 more were tried on another learned potential. The surface's own atoms could move, but none was added or lost. A structure didn't count if a molecule had come off, if two like added atoms had bonded, if one lay among the held atoms, or if it stood over 6 Å above the starting top. DFT calculated 20 of them and relaxed 2, with PET-MAD-S choosing the optimiser's steps. The lowest in this cell needn't be the real surface's form, nor one that it can reach.", "known_errors": "This kind's check against measurements passed for structures, and missed for energies and levels. In r²SCAN+rVV10, 25 bond lengths of adatoms on metals, Si and Ge were off by a mean 1.3% (0.03 Å), and the commonest site was right in all 30 layers, though for I on Ni(100) the lowest structure was a rebuilt one, and not the measured overlayer. It overbound H, O, Cl and I on metals by a mean 12% of the bond to the free atom (0.41 eV in 14 cases, against a mark of 8%), and by 28% in the four with a halogen. On those 14, rev-vdW-DF2 erred by 12% and RPBE by 5%. They take the lowest calculated coverage, which can be below the measured one. In r²SCAN+rVV10, eight changes of a work function, ionisation energy or electron affinity were off by a mean 38% (0.51 eV, against a mark of 25%), and 11 of 12 measured signs were right. The largest error was 87% (2.6 eV), for O on diamond, where the search found a rebuilt layer that the real surface needn't have. Against nine measured enthalpies of reactions among main-group gases, the bare electronic energies were off by a mean 2% (0.16 eV) in r²SCAN+rVV10, 8% in RPBE, 5% in rev-vdW-DF2 and 2% in HSE06. Against four of tungsten's fluorides, which also lack spin–orbit coupling, r²SCAN+rVV10 overbound by a mean 7% (0.9 eV). Removal energies haven't been checked against measurements, and aren't etch rates. They can jump by several eV between coverages, with how well the hole heals. Of about 1,600 whose remaining atoms another calculation also reached, a fifth were over 10% lower with the rest in its lowest known form. RPBE's removal energies can be far below the others'. In one test each on Si, TiN and HfO₂, relaxing the slabs in RPBE at its own volume raised them by 1, 5 and 19% (up to 0.65 eV), which closed under a fifth of that difference. A second search, twice as hard and from another seed, ended over 0.05 eV a cell above or below the first in 3 of 78 plain overlayers, and in 33 of 76 rebuilt layers. Those 33 differed by a median 3% of the mean reaction energy (0.04 eV), and four by over 10%. On the same structures and one k-point, VASP differed from our DFT code by a mean 0.7% in both 173 reaction energies (0.01 eV) and 100 removal energies (0.03 eV). Lower structures can still have been missed. A rebuilt layer's shift of levels depends on the structure that its search ended in, which all the methods share. In 76 such layers a second search moved it by a mean 22% (0.24 eV) in r²SCAN+rVV10, and by up to 2 eV, with a change of sign. It moved 78 plain overlayers' shifts by a mean 4%, and seven of those by 0.05 to 0.5 eV.", "doubts": ["Some of these results are doubtful; see the notes after them."], "lowest_structure_in_r²SCAN+rVV10": "Back bonds broken in the cell: 44. Added atoms that lie beneath a neighbour: 12. Atoms other than H, N, O, S and halogens that lie over 1.2 Å from the starting places that they best match: 4 Ru (up to 3.7 Å; 4 lifted by over 1.5 Å, and at most 2.6). New bonds among the surface's own atoms: 2 Ru–Ru.", "reaction_energies_eV (negative is downhill)": [{"reaction": "1/2 O₂(g) → O(surface)", "mean_from_the_starting_surface": {"r²SCAN+rVV10": -1.88, "RPBE": -1.26, "rev-vdW-DF2": -1.79}, "methods_on_its_sign": "they agree", "mean_from_16_to_24_in_the_cell": {"r²SCAN+rVV10": -1.35, "RPBE": -0.61, "rev-vdW-DF2": -1.2}}, {"reaction": "O(g) → O(surface)", "mean_from_the_starting_surface": {"r²SCAN+rVV10": -4.71, "RPBE": -4.15, "rev-vdW-DF2": -4.87}, "methods_on_its_sign": "they agree"}, {"reaction": "H₂O(g) → O(surface) + H₂(g)", "mean_from_the_starting_surface": {"r²SCAN+rVV10": 0.6, "RPBE": 1.1, "rev-vdW-DF2": 0.63}, "methods_on_its_sign": "they agree"}], "taking_off_an_atom": {"about": "The energy to take one atom of the surface into the gas, alone or with ligands from within 5 Å. PET-MAD-S ranked up to 12 unlike atoms that have enough within that reach, mostly with only their own and the nearest others, and DFT relaxed what the easiest of those left behind. That had no further search, so each value is an upper bound on its reaction's energy in this cell. A lone atom was taken from a modified site. Bonds and moves are net changes, since a like atom can drop into the hole. Only these products were tried.", "from_this_surface": [{"leaves_as": "Ru(g)", "its_unpaired_electrons_in_r²SCAN+rVV10": 4, "energy_eV": {"r²SCAN+rVV10": 7.46, "RPBE": 5.94, "rev-vdW-DF2": 7.55}, "methods_on_the_sign": "they agree", "bonds_cut": {"Ru–Ru": 3, "Ru–O": 6}, "atoms_tried": 5, "largest_move_of_the_rest_Å": 0.28, "doubts": ["Some of these results are doubtful; see the notes after them."], "notes_on_the_results": {"doubts": ["It's magnetic in r²SCAN+rVV10 (11.8 μB over all atoms) but hardly or not at all in RPBE, so that may be r²SCAN's known excess of magnetism.", "In r²SCAN+rVV10 the program warned of: unconfirmed state.", "In RPBE the program warned of: unconfirmed state.", "In rev-vdW-DF2 the program warned of: unconfirmed state."]}}, {"leaves_as": "RuO₃(g)", "its_unpaired_electrons_in_r²SCAN+rVV10": 0, "energy_eV": {"r²SCAN+rVV10": 6.32, "RPBE": 3.8, "rev-vdW-DF2": 6.11}, "methods_on_the_sign": "they agree", "bonds_cut": {"Ru–Ru": 1, "Ru–O": 7}, "its_ligands": "It had 3 of its 3 ligands already.", "atoms_tried": 5, "largest_move_of_the_rest_Å": 0.26, "doubts": ["Some of these results are doubtful; see the notes after them."], "notes_on_the_results": {"doubts": ["In r²SCAN+rVV10 the program warned of: unconfirmed state.", "In rev-vdW-DF2 the program warned of: unconfirmed state."]}}, {"leaves_as": "RuO₄(g)", "its_unpaired_electrons_in_r²SCAN+rVV10": 0, "energy_eV": {"r²SCAN+rVV10": 6.61, "RPBE": 3.04, "rev-vdW-DF2": 5.88}, "methods_on_the_sign": "they agree", "bonds_cut": {"Ru–O": 7}, "its_ligands": "It had 4 of its 4 ligands already.", "atoms_tried": 6, "largest_move_of_the_rest_Å": 0.21, "doubts": ["Some of these results are doubtful; see the notes after them."], "notes_on_the_results": {"doubts": ["It's magnetic in r²SCAN+rVV10 (12.0 μB over all atoms) but hardly or not at all in RPBE, so that may be r²SCAN's known excess of magnetism.", "In r²SCAN+rVV10 the program warned of: unconfirmed state.", "In RPBE the program warned of: unconfirmed state.", "In rev-vdW-DF2 the program warned of: unconfirmed state."]}}], "from_the_starting_surface": [{"leaves_as": "Ru(g)", "its_unpaired_electrons_in_r²SCAN+rVV10": 4, "energy_eV": {"r²SCAN+rVV10": 7.91, "RPBE": 6.92, "rev-vdW-DF2": 8.22}, "methods_on_the_sign": "they agree", "bonds_cut": {"Ru–Ru": 8}, "atoms_tried": 3, "largest_move_of_the_rest_Å": 0.07, "doubts": ["Some of these results are doubtful; see the notes after them."], "notes_on_the_results": {"doubts": ["It's magnetic in r²SCAN+rVV10 (13.0 μB over all atoms) but hardly or not at all in RPBE, so that may be r²SCAN's known excess of magnetism.", "In r²SCAN+rVV10 the program warned of: unconfirmed state.", "In RPBE the program warned of: unconfirmed state.", "In rev-vdW-DF2 the program warned of: unconfirmed state."]}}]}, "the_modified_layer": {"about": "All in r²SCAN+rVV10, as means over each group. For the surface's own atoms, two numbers are the values before and after the modification. Bonds are judged by distance. A back bond joins two of the starting surface's atoms, other than H and terminal groups, and counts as broken once it's 25% longer or another atom has gone into it. ICOHP (more negative for a stronger covalent bond, and not a bond energy) and the bond order ICOBI come from our DFT code's own, still provisional projection, and compare only between bonds of the same elements. Bader's charges are left out where their basins are in doubt. Löwdin's depend on the projection, and show only trends.", "added_atoms": [{"atoms": "8 O, bonded to 3 Ru", "height_over_those_Å": 0.91, "Bader_charge_e": -0.88, "Löwdin_charge_e": -0.64, "O–Ru": {"length_Å": 2.013, "range_Å": [1.97, 2.12], "ICOHP_eV": -3.49, "ICOBI": 0.49}}, {"atoms": "8 O, bonded to 4 Ru, with at least one of those over 0.6 Å above it", "height_over_those_Å": -0.02, "Bader_charge_e": -0.97, "Löwdin_charge_e": -0.66, "O–Ru": {"length_Å": 2.04, "range_Å": [1.97, 2.1], "ICOHP_eV": -3.03, "ICOBI": 0.39}}, {"atoms": "4 O, bonded to 3 Ru, with at least one of those over 0.6 Å above it", "height_over_those_Å": 0.14, "Bader_charge_e": -0.91, "Löwdin_charge_e": -0.64, "O–Ru": {"length_Å": 1.996, "range_Å": [1.95, 2.02], "ICOHP_eV": -3.64, "ICOBI": 0.47}}, {"atoms": "4 O, bonded to 2 Ru", "height_over_those_Å": 0.68, "Bader_charge_e": -0.8, "Löwdin_charge_e": -0.53, "O–Ru": {"length_Å": 1.831, "ICOHP_eV": -5.83, "ICOBI": 0.82}}], "lowest_and_highest_added_atom_over_the_starting_top_Å": [-0.39, 2.88], "mean_distance_to_the_nearest_like_added_atom_Å": {"O": 2.61}, "the_surface's_atoms": [{"atoms": "4 Ru, bonded to 1 O of the added atoms", "rise_Å": -0.01, "Bader_charge_e": [0.05, 0.24], "change_of_Löwdin_charge_e": 0.13, "back_bonds_an_atom": {"before": 12.0, "kept": 9.0, "broken": 3.0}, "kept_back_bonds": {"to": "Ru", "length_Å": [2.668, 2.658], "ICOHP_eV": [-1.43, -1.55], "ICOBI": [0.279, 0.327]}}, {"atoms": "4 Ru, bonded to 3 O of the added atoms", "rise_Å": -0.11, "Bader_charge_e": [-0.03, 0.74], "change_of_Löwdin_charge_e": 0.57, "back_bonds_an_atom": {"before": 10.0, "kept": 7.0, "broken": 3.0}, "kept_back_bonds": {"to": "Ru", "length_Å": [2.656, 2.704], "ICOHP_eV": [-1.48, -1.43], "ICOBI": [0.31, 0.326]}}, {"atoms": "4 Ru, bonded to 4 O of the added atoms", "rise_Å": 0.28, "Bader_charge_e": [-0.03, 1.05], "change_of_Löwdin_charge_e": 0.77, "back_bonds_an_atom": {"before": 10.0, "kept": 7.0, "broken": 3.0}, "kept_back_bonds": {"to": "Ru", "length_Å": [2.654, 2.875], "ICOHP_eV": [-1.53, -0.99], "ICOBI": [0.329, 0.234]}}, {"atoms": "4 lifted Ru, bonded to 5 O of the added atoms", "rise_Å": 2.19, "Bader_charge_e": [-0.04, 1.72], "change_of_Löwdin_charge_e": 1.18, "size_of_the_Hirshfeld_moment_μB": [0.75, 0.02], "back_bonds_an_atom": {"before": 8.0, "kept": 1.0, "broken": 7.0, "new": {"Ru": 0.5}}, "kept_back_bonds": {"to": "Ru", "length_Å": [2.608, 3.105], "ICOHP_eV": [-1.75, -0.03], "ICOBI": [0.399, 0.053]}}, {"atoms": "4 Ru, bonded to 6 O of the added atoms", "rise_Å": 1.14, "Bader_charge_e": [-0.04, 1.62], "change_of_Löwdin_charge_e": 1.09, "size_of_the_Hirshfeld_moment_μB": [0.75, 0], "back_bonds_an_atom": {"before": 8.0, "kept": 4.0, "broken": 4.0, "new": {"Ru": 0.5}}, "kept_back_bonds": {"to": "Ru", "length_Å": [2.653, 2.931], "ICOHP_eV": [-1.61, -0.41], "ICOBI": [0.369, 0.148]}}], "broken_back_bonds_in_the_cell": 44, "the_cell's_net_and_summed_absolute_moments_μB": {"before": [-0.0, 13.8], "after": [-0.11, 5.7], "note": "5.3 of that last sum lies on the held atoms at the slab's back, and not in the modified layer."}}, "levels_eV": {"work_function_before_and_after": {"r²SCAN+rVV10": [4.86, 5.73], "RPBE": [4.57, 5.38], "rev-vdW-DF2": [5.01, 5.79]}, "its_change": {"r²SCAN+rVV10": 0.87, "RPBE": 0.81, "rev-vdW-DF2": 0.78}}, "other_structures": {"others_that_r²SCAN+rVV10_relaxed_to_within_0.01_to_0.2_eV_a_cell": 0}, "structure": {"about": "Relaxed in r²SCAN+rVV10, in Cartesian Å, and without its 32 deepest atoms.", "cell": [[10.788, 0.0, 0.0], [0.0, 8.504, 0.0], [0.0, 0.0, 27.0]], "added": ["O 4.02 4.51 12.51", "O 9.41 4.51 12.51", "O 6.74 4.55 12.51", "O 1.35 4.55 12.51", "O 1.39 7.43 12.26", "O 6.78 7.43 12.26", "O 9.40 7.39 12.08", "O 4.01 7.39 12.08", "O 5.40 1.24 10.69", "O 0.01 1.24 10.69", "O 8.06 1.25 10.64", "O 2.66 1.25 10.64", "O 8.09 5.83 10.28", "O 2.69 5.83 10.28", "O 0.03 5.71 10.28", "O 5.42 5.71 10.28", "O 6.69 3.45 9.97", "O 1.30 3.45 9.97", "O 4.09 3.44 9.97", "O 9.48 3.44 9.97", "O 9.44 8.05 9.35", "O 4.05 8.05 9.35", "O 1.31 8.10 9.25", "O 6.71 8.10 9.25"], "others": ["Ru 8.10 5.77 12.25", "Ru 2.70 5.77 12.25", "Ru 10.78 4.04 11.41", "Ru 5.39 4.04 11.41", "Ru 0.09 7.68 10.81", "Ru 5.48 7.68 10.81", "Ru 8.00 7.79 10.75", "Ru 2.60 7.79 10.75", "Ru 9.45 1.62 9.25", "Ru 4.05 1.62 9.25", "Ru 6.71 1.65 9.22", "Ru 1.32 1.65 9.22", "Ru 9.40 5.11 8.85", "Ru 4.00 5.11 8.85", "Ru 6.80 5.10 8.84", "Ru 1.40 5.10 8.84", "Ru 9.43 7.39 7.43", "Ru 4.04 7.39 7.43", "Ru 6.74 7.38 7.40", "Ru 1.35 7.38 7.40", "Ru 9.43 3.19 7.26", "Ru 4.03 3.19 7.26", "Ru 6.75 3.20 7.24", "Ru 1.36 3.20 7.24", "Ru 5.39 1.06 6.69", "Ru 10.79 1.06 6.69", "Ru 8.09 1.05 6.69", "Ru 2.70 1.05 6.69", "Ru 5.39 5.34 6.62", "Ru 10.78 5.34 6.62", "Ru 8.10 5.35 6.59", "Ru 2.71 5.35 6.59"]}, "notes_on_the_results": {"doubts": ["It's magnetic in r²SCAN+rVV10 (5.7 μB over all atoms) but hardly or not at all in RPBE, so that may be r²SCAN's known excess of magnetism.", "Of the starting surface: It's magnetic in r²SCAN+rVV10 (13.8 μB over all atoms) but hardly or not at all in RPBE, so that may be r²SCAN's known excess of magnetism."]}, "run_times": ["r²SCAN+rVV10 relaxation of the starting surface in our DFT code, with other functionals' single points (64 atoms): 5,924 s on 16 vCPUs (AMD EPYC).", "r²SCAN+rVV10 relaxations of a gas in our DFT code, with other functionals' single points, 7 runs (1 to 5 atoms): 29 to 1,510 s each on 8 vCPUs (AMD EPYC).", "relaxations with the treatment undone, on the learned potential PET-MAD-S (1.6): 33 s on 32 vCPUs (AMD EPYC).", "r²SCAN+rVV10 relaxations of the surfaces that products leave behind, in our DFT code, with other functionals' single points, 2 runs (63 to 84 atoms): 2,002 to 18,479 s each on 32 vCPUs (AMD EPYC).", "basin hopping on the learned potentials PET-MAD-XS and PET-MAD-S (1.6), 2 runs (88 atoms): 1,751 to 1,793 s each on 16 vCPUs (AMD EPYC, Intel Xeon).", "random changes to structures, with no calculation: 7 s on 4 vCPUs (AMD EPYC).", "relaxations with a learned potential, and not DFT (88 atoms): 22 s on one shared H100.", "r²SCAN+rVV10 relaxations of a coverage's candidates in our DFT code, with other functionals' single points (88 atoms): 12,233 s on 32 vCPUs (AMD EPYC)."]}